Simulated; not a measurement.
{"material": "NbPd₃ on diamond(110)", "family": "contacts to diamond", "design": {"semiconductor": "diamond", "face": "(110)", "contact": "NbPd3", "termination": null}, "name": "NbPd₃ on diamond(110)", "semiconductor": "diamond", "semiconductor_face": "(110)", "contact": "NbPd3", "contact_structure": "relaxed from COD 1538101", "contact_space_group": "I4/mmm", "spin": "none, so any magnetic order is left out", "terminating_element": null, "segregated_element": null, "method": "Periodic cells of alternating semiconductor and contact, each with two interfaces and its own orientation of the contact, which takes the strain. The learned potential PET-MAD chose each cell's endings and arrangement. Our DFT code then relaxed all but the semiconductor's middle in r²SCAN (PAW, 480 eV). A barrier joins r²SCAN's Fermi level to the bulk's HSE06 band edges through the electrostatic potential in that middle, with spin–orbit coupling in the valence edge. It and the interface energy are means of the cell's two interfaces. The interface energy is against the bulk semiconductor and the strained contact, whose strain energy is the learned potential's, at the chemical potentials given, and against the pure element for any added atoms. A relaxation has settled once its forces are under 0.12 eV/Å and the next step promises under 0.03 eV, or once they are under 0.35 eV/Å and two steps have gained under 0.03 eV.", "check_against_measurements": {"summary": "This method failed its comparison with measurements on such contacts. Against published hole barriers of 38 contacts on bare or terminated diamond, it was 0.62 eV off (root mean square), and 0.31 eV too high on average. The difference between two contacts or terminations was 0.66 eV off, which ties with the 0.67 eV of predicting none. Compounds and interface energies are unchecked. That comparison came before terminated faces were made to keep their order, and a rerun of most of those cases was no better. The calculated gap is 5.30 eV, against a measured 5.47 (as quoted by Baumann and Nemanich, Journal of Applied Physics 83, 2072, 1998). So these values are this method's, and aren't known to be a real contact's.", "properties": {}}, "notes": ["every interface is clean and at 0 K; the search lets the outer 3 to 4 Å of each crystal mix, which for a reactive metal can take up most or all of the contact, as that may be only 11 Å thick", "the search is short and can miss the lowest arrangement, and the barriers have no image lowering or band bending", "the k-mesh is shifted to leave out the zone's centre, so states at a band's very edge aren't sampled; a negative barrier means that the Fermi level lies in the band, and its size is rough", "VASP supplied the band edges' small steps from the k-mesh to the true extrema, and the spin–orbit shift"], "caution": "Some of these results are doubtful; see the notes after them.", "electron_barrier_eV": 4.29, "hole_barrier_eV": 1.0, "hse06_band_gap_eV": 5.3, "interface_energy_J_per_m2": 4.22, "values_are": "means over the cells", "cells_without_a_result": 0, "barrier_standard_error_eV": 0.11, "barrier_standard_error_is": "from these cells' scatter", "chemical_potentials_against_the_elements_eV": {"C": 0.0, "Nb": -0.89, "Pd": -0.3}, "cells": [{"contact_face": "(101)", "contact_strains_percent": [3.6, -0.6], "area_angstrom2": 53.8, "formula": "C144Nb12Pd33", "electron_barrier_eV": 4.45, "hole_barrier_eV": 0.85, "interface_energy_J_per_m2": 4.27, "k_mesh": [6, 4, 1], "largest_force_eV_per_angstrom": 0.178, "relaxation_settled": true, "thickest_mixed_layer_angstrom": 0.0, "contact_atoms": 45, "contact_atoms_over_3.6_angstrom_from_the_semiconductors": 27, "structure_from_the_learned_potential": {"lattice_angstrom": [[5.035, 0.0, 0.0], [0.0, 10.682, 0.0], [0.482, 2.134, 28.822]], "species": ["Pd", "Pd", "Pd", "Pd", "Pd", "Pd", "Nb", "Nb", "Nb", "Pd", "Pd", "Pd", "C", "C", "C", "C", "C", "C", "C", "C", "C", "C", "C", "C", "C", "C", "C", "C", "C", "C", "C", "C", "C", "C", "C", "C", "C", "C", "C", "C", "C", "C", "C", "C", "C", "C", "C", "C", "C", "C", "C", "C", "C", "C", "C", "C", "C", "C", "C", "C", "C", "C", "C", "C", "C", "C", "C", "C", "C", "C", "C", "C", "C", "C", "C", "C", "C", "C", "C", "C", "C", "C", "C", "C", "C", "C", "C", "C", "C", "C", "C", "C", "C", "C", "C", "C", "C", "C", "C", "C", "C", "C", "C", "C", "C", "C", "C", "C", "C", "C", "C", "C", "C", "C", "C", "C", "C", "C", "C", "C", "C", "C", "C", "C", "C", "C", "C", "C", "C", "C", "C", "C", "C", "C", "C", "C", "C", "C", "C", "C", "C", "C", "C", "C", "C", "C", "C", "C", "C", "C", "C", "C", "C", "C", "C", "C", "Pd", "Pd", "Pd", "Nb", "Nb", "Nb", "Pd", "Pd", "Pd", "Pd", "Pd", "Pd", "Pd", "Pd", "Pd", "Nb", "Nb", "Nb", "Pd", "Pd", "Pd", "Pd", "Pd", "Pd", "Pd", "Pd", "Pd", "Nb", "Nb", "Nb", "Pd", "Pd", "Pd"], "cartesian_positions_angstrom": [[3.232, 8.052, -11.091], [4.957, 0.925, -11.003], [1.545, 4.53, -10.878], [2.412, 2.024, -10.107], [0.762, 9.105, -10.132], [4.085, 5.578, -10.105], [4.833, 2.733, -8.934], [3.642, 10.518, -8.767], [1.333, 6.861, -8.631], [3.865, 7.832, -8.642], [1.124, 0.448, -8.434], [2.632, 4.133, -8.404], [1.268, 8.85, -6.96], [3.785, 1.796, -6.96], [5.032, 6.173, -6.946], [0.024, 9.762, -6.919], [2.509, 9.755, -6.921], [3.782, 8.965, -6.913], [2.536, 2.651, -6.9], [3.723, 5.374, -6.899], [1.265, 1.839, -6.883], [1.269, 5.383, -6.87], [5.037, 2.65, -6.854], [2.49, 6.235, -6.851], [3.782, 0.867, -5.696], [1.26, 4.428, -5.672], [3.783, 8.008, -5.673], [1.258, 8.005, -5.672], [2.516, -0.001, -5.674], [5.033, 7.123, -5.676], [0.012, 0.0, -5.673], [3.766, 4.452, -5.668], [1.265, 0.881, -5.658], [5.025, 3.578, -5.666], [2.522, 3.557, -5.652], [2.518, 7.15, -5.643], [3.779, 1.776, -4.418], [2.519, 9.786, -4.41], [5.033, 6.232, -4.41], [3.784, 8.904, -4.406], [1.259, 5.345, -4.407], [0.003, 9.793, -4.406], [5.034, 2.672, -4.407], [2.519, 2.664, -4.4], [2.518, 6.239, -4.398], [1.261, 1.782, -4.403], [3.773, 5.349, -4.4], [1.255, 8.902, -4.408], [0.0, 7.121, -3.147], [3.777, 4.451, -3.147], [0.0, 0.0, -3.147], [3.777, 8.011, -3.147], [0.0, 3.561, -3.147], [3.777, 0.89, -3.147], [2.518, 7.121, -3.147], [1.259, 4.451, -3.147], [2.518, 0.0, -3.147], [1.259, 8.011, -3.147], [2.518, 3.561, -3.147], [1.259, 0.89, -3.147], [1.259, 8.902, -1.888], [0.0, 6.231, -1.888], [1.259, 1.78, -1.888], [0.0, 9.792, -1.888], [1.259, 5.341, -1.888], [0.0, 2.67, -1.888], [3.777, 8.902, -1.888], [2.518, 6.231, -1.888], [3.777, 1.78, -1.888], [2.518, 9.792, -1.888], [3.777, 5.341, -1.888], [2.518, 2.67, -1.888], [2.518, 0.0, -0.629], [1.259, 8.011, -0.629], [2.518, 3.561, -0.629], [1.259, 0.89, -0.629], [2.518, 7.121, -0.629], [1.259, 4.451, -0.629], [0.0, 0.0, -0.629], [3.777, 8.011, -0.629], [0.0, 3.561, -0.629], [3.777, 0.89, -0.629], [0.0, 7.121, -0.629], [3.777, 4.451, -0.629], [3.777, 1.78, 0.629], [2.518, 9.792, 0.629], [3.777, 5.341, 0.629], [2.518, 2.67, 0.629], [3.777, 8.902, 0.629], [2.518, 6.231, 0.629], [1.259, 1.78, 0.629], [0.0, 9.792, 0.629], [1.259, 5.341, 0.629], [0.0, 2.67, 0.629], [1.259, 8.902, 0.629], [0.0, 6.231, 0.629], [0.0, 3.561, 1.888], [3.777, 0.89, 1.888], [0.0, 7.121, 1.888], [3.777, 4.451, 1.888], [0.0, 0.0, 1.888], [3.777, 8.011, 1.888], [2.518, 3.561, 1.888], [1.259, 0.89, 1.888], [2.518, 7.121, 1.888], [1.259, 4.451, 1.888], [2.518, 0.0, 1.888], [1.259, 8.011, 1.888], [1.259, 5.341, 3.147], [0.0, 2.67, 3.147], [1.259, 8.902, 3.147], [0.0, 6.231, 3.147], [1.259, 1.78, 3.147], [0.0, 9.792, 3.147], [3.777, 5.341, 3.147], [2.518, 2.67, 3.147], [3.777, 8.902, 3.147], [2.518, 6.231, 3.147], [3.777, 1.78, 3.147], [2.518, 9.792, 3.147], [2.516, -0.01, 4.404], [3.775, 4.452, 4.406], [1.261, 8.007, 4.413], [0.006, 3.561, 4.404], [2.517, 3.565, 4.401], [1.263, 0.885, 4.403], [5.039, 0.002, 4.41], [3.775, 0.885, 4.408], [5.037, 7.12, 4.407], [3.785, 8.012, 4.407], [2.524, 7.121, 4.411], [1.262, 4.457, 4.416], [2.523, 9.763, 5.65], [2.517, 2.674, 5.655], [1.256, 8.912, 5.677], [3.773, 5.35, 5.667], [1.27, 1.782, 5.671], [0.013, 2.662, 5.668], [5.025, 6.234, 5.678], [0.008, 9.803, 5.681], [3.781, 1.806, 5.673], [2.524, 6.234, 5.679], [3.788, 8.911, 5.672], [1.254, 5.366, 5.695], [2.548, 10.682, 6.855], [5.043, 3.587, 6.858], [3.768, 0.854, 6.874], [3.778, 4.394, 6.891], [1.315, 0.859, 6.901], [1.258, 7.952, 6.91], [2.507, 3.585, 6.9], [2.528, 7.163, 6.923], [5.02, 7.153, 6.923], [5.04, 0.065, 6.951], [3.772, 8.065, 6.962], [1.258, 4.442, 6.962], [2.413, 2.099, 8.402], [3.896, 5.776, 8.454], [1.175, 9.076, 8.65], [3.708, 10.044, 8.631], [1.382, 6.394, 8.754], [0.201, 3.487, 8.938], [0.957, 0.65, 10.104], [4.279, 7.799, 10.138], [2.62, 4.199, 10.114], [3.499, 1.697, 10.881], [0.086, 5.298, 11.003], [1.815, 8.855, 11.094], [1.001, 2.772, 11.803], [2.655, 6.325, 11.807], [4.346, 9.912, 11.811], [3.513, 3.782, 12.646], [0.19, 7.432, 12.693], [1.881, 0.31, 12.642], [4.425, 1.351, 13.535], [1.055, 4.9, 13.557], [2.763, 8.442, 13.596], [1.93, 2.422, 14.428], [3.591, 5.936, 14.394], [0.244, 9.52, 14.41], [4.467, 3.46, 15.266], [1.098, 7.007, 15.289], [2.762, 10.6, 15.228], [2.014, 4.573, 16.179], [3.645, 8.046, 16.182], [0.302, 0.924, 16.132], [2.871, 2.033, 17.019], [4.521, 5.586, 17.021], [1.18, 9.128, 17.008]]}, "structure_relaxed_in_r2scan": {"lattice_angstrom": [[5.035, 0.0, 0.0], [0.0, 10.682, 0.0], [0.554, 2.254, 28.632]], "species": ["Pd", "Pd", "Pd", "Pd", "Pd", "Pd", "Nb", "Nb", "Nb", "Pd", "Pd", "Pd", "C", "C", "C", "C", "C", "C", "C", "C", "C", "C", "C", "C", "C", "C", "C", "C", "C", "C", "C", "C", "C", "C", "C", "C", "C", "C", "C", "C", "C", "C", "C", "C", "C", "C", "C", "C", "C", "C", "C", "C", "C", "C", "C", "C", "C", "C", "C", "C", "C", "C", "C", "C", "C", "C", "C", "C", "C", "C", "C", "C", "C", "C", "C", "C", "C", "C", "C", "C", "C", "C", "C", "C", "C", "C", "C", "C", "C", "C", "C", "C", "C", "C", "C", "C", "C", "C", "C", "C", "C", "C", "C", "C", "C", "C", "C", "C", "C", "C", "C", "C", "C", "C", "C", "C", "C", "C", "C", "C", "C", "C", "C", "C", "C", "C", "C", "C", "C", "C", "C", "C", "C", "C", "C", "C", "C", "C", "C", "C", "C", "C", "C", "C", "C", "C", "C", "C", "C", "C", "C", "C", "C", "C", "C", "C", "Pd", "Pd", "Pd", "Nb", "Nb", "Nb", "Pd", "Pd", "Pd", "Pd", "Pd", "Pd", "Pd", "Pd", "Pd", "Nb", "Nb", "Nb", "Pd", "Pd", "Pd", "Pd", "Pd", "Pd", "Pd", "Pd", "Pd", "Nb", "Nb", "Nb", "Pd", "Pd", "Pd"], "cartesian_positions_angstrom": [[3.153, 7.955, -10.945], [4.941, 0.922, -10.928], [1.511, 4.47, -10.877], [2.43, 1.996, -10.052], [0.629, 9.053, -10.029], [4.091, 5.486, -10.048], [4.921, 2.903, -8.957], [3.554, 10.478, -8.77], [1.286, 6.779, -8.721], [3.829, 7.659, -8.474], [1.022, 0.464, -8.453], [2.553, 4.088, -8.406], [1.261, 8.871, -6.951], [3.764, 1.795, -6.951], [5.023, 6.171, -6.932], [0.024, 9.76, -6.91], [2.505, 9.751, -6.912], [3.785, 8.956, -6.891], [2.516, 2.637, -6.877], [3.743, 5.35, -6.895], [1.249, 1.829, -6.873], [1.275, 5.375, -6.905], [5.022, 2.644, -6.86], [2.528, 6.235, -6.87], [3.778, 0.863, -5.697], [1.258, 4.442, -5.676], [3.783, 8.006, -5.661], [1.253, 7.997, -5.682], [2.513, -0.007, -5.676], [5.033, 7.114, -5.678], [0.007, -0.002, -5.674], [3.768, 4.443, -5.667], [1.261, 0.875, -5.664], [5.025, 3.576, -5.671], [2.515, 3.563, -5.658], [2.519, 7.145, -5.658], [3.778, 1.778, -4.42], [2.516, 9.789, -4.407], [5.036, 6.23, -4.409], [3.778, 8.904, -4.405], [1.26, 5.345, -4.41], [-0.0, 9.79, -4.404], [5.036, 2.671, -4.406], [2.518, 2.665, -4.401], [2.52, 6.235, -4.402], [1.259, 1.78, -4.405], [3.776, 5.344, -4.404], [1.255, 8.901, -4.413], [0.0, 7.121, -3.147], [3.777, 4.451, -3.147], [0.0, 0.0, -3.147], [3.777, 8.011, -3.147], [0.0, 3.561, -3.147], [3.777, 0.89, -3.147], [2.518, 7.121, -3.147], [1.259, 4.451, -3.147], [2.518, 0.0, -3.147], [1.259, 8.011, -3.147], [2.518, 3.561, -3.147], [1.259, 0.89, -3.147], [1.259, 8.902, -1.888], [0.0, 6.231, -1.888], [1.259, 1.78, -1.888], [0.0, 9.792, -1.888], [1.259, 5.341, -1.888], [0.0, 2.67, -1.888], [3.777, 8.902, -1.888], [2.518, 6.231, -1.888], [3.777, 1.78, -1.888], [2.518, 9.792, -1.888], [3.777, 5.341, -1.888], [2.518, 2.67, -1.888], [2.518, 0.0, -0.629], [1.259, 8.011, -0.629], [2.518, 3.561, -0.629], [1.259, 0.89, -0.629], [2.518, 7.121, -0.629], [1.259, 4.451, -0.629], [0.0, 0.0, -0.629], [3.777, 8.011, -0.629], [0.0, 3.561, -0.629], [3.777, 0.89, -0.629], [0.0, 7.121, -0.629], [3.777, 4.451, -0.629], [3.777, 1.78, 0.629], [2.518, 9.792, 0.629], [3.777, 5.341, 0.629], [2.518, 2.67, 0.629], [3.777, 8.902, 0.629], [2.518, 6.231, 0.629], [1.259, 1.78, 0.629], [0.0, 9.792, 0.629], [1.259, 5.341, 0.629], [0.0, 2.67, 0.629], [1.259, 8.902, 0.629], [0.0, 6.231, 0.629], [0.0, 3.561, 1.888], [3.777, 0.89, 1.888], [0.0, 7.121, 1.888], [3.777, 4.451, 1.888], [0.0, 0.0, 1.888], [3.777, 8.011, 1.888], [2.518, 3.561, 1.888], [1.259, 0.89, 1.888], [2.518, 7.121, 1.888], [1.259, 4.451, 1.888], [2.518, 0.0, 1.888], [1.259, 8.011, 1.888], [1.259, 5.341, 3.147], [0.0, 2.67, 3.147], [1.259, 8.902, 3.147], [0.0, 6.231, 3.147], [1.259, 1.78, 3.147], [0.0, 9.792, 3.147], [3.777, 5.341, 3.147], [2.518, 2.67, 3.147], [3.777, 8.902, 3.147], [2.518, 6.231, 3.147], [3.777, 1.78, 3.147], [2.518, 9.792, 3.147], [2.518, -0.002, 4.401], [3.776, 4.453, 4.406], [1.255, 8.011, 4.406], [0.001, 3.562, 4.405], [2.517, 3.569, 4.399], [1.263, 0.889, 4.404], [5.039, 0.004, 4.407], [3.778, 0.888, 4.41], [5.033, 7.126, 4.402], [3.779, 8.015, 4.414], [2.518, 7.127, 4.406], [1.257, 4.457, 4.422], [2.514, 9.77, 5.656], [2.52, 2.67, 5.655], [1.25, 8.908, 5.664], [3.777, 5.356, 5.666], [1.268, 1.789, 5.668], [0.01, 2.655, 5.669], [5.03, 6.236, 5.672], [-0.0, 9.799, 5.675], [3.777, 1.791, 5.677], [2.524, 6.237, 5.673], [3.779, 8.916, 5.685], [1.258, 5.37, 5.7], [2.509, 10.678, 6.87], [5.048, 3.586, 6.859], [3.762, 0.855, 6.904], [3.785, 4.399, 6.873], [1.293, 0.88, 6.895], [1.252, 7.955, 6.892], [2.519, 3.591, 6.876], [2.53, 7.158, 6.912], [5.011, 7.151, 6.911], [5.049, 0.057, 6.932], [3.774, 8.04, 6.953], [1.271, 4.433, 6.952], [2.474, 2.14, 8.406], [4.004, 5.766, 8.452], [1.203, 9.246, 8.478], [3.748, 10.129, 8.714], [1.471, 6.429, 8.768], [0.109, 3.327, 8.955], [0.934, 0.742, 10.048], [4.394, 7.856, 10.031], [2.596, 4.233, 10.053], [3.514, 1.758, 10.878], [0.083, 5.307, 10.927], [1.869, 8.955, 10.949], [1.045, 2.822, 11.759], [2.662, 6.414, 11.638], [4.373, 9.97, 11.722], [3.551, 3.856, 12.588], [0.276, 7.503, 12.559], [1.898, 0.341, 12.572], [4.449, 1.399, 13.474], [1.108, 4.959, 13.461], [2.788, 8.512, 13.469], [1.937, 2.463, 14.384], [3.636, 6.018, 14.251], [0.27, 9.582, 14.318], [4.465, 3.521, 15.172], [1.126, 7.083, 15.159], [2.788, 10.652, 15.166], [2.025, 4.624, 16.045], [3.678, 8.14, 16.061], [0.263, 0.978, 16.074], [2.916, 2.067, 16.997], [4.532, 5.66, 16.873], [1.205, 9.193, 16.913]]}}, {"contact_face": "(112)", "contact_strains_percent": [3.4, -3.2], "area_angstrom2": 53.8, "formula": "C144Nb12Pd36", "electron_barrier_eV": 3.96, "hole_barrier_eV": 1.34, "interface_energy_J_per_m2": 4.06, "k_mesh": [6, 4, 1], "largest_force_eV_per_angstrom": 0.189, "relaxation_settled": false, "thickest_mixed_layer_angstrom": 0.0, "contact_atoms": 48, "contact_atoms_over_3.6_angstrom_from_the_semiconductors": 32, "structure_from_the_learned_potential": {"lattice_angstrom": [[5.035, 0.0, 0.0], [0.0, 10.682, 0.0], [-0.227, 0.883, 29.118]], "species": ["Nb", "Nb", "Pd", "Pd", "Pd", "Pd", "Pd", "Pd", "Pd", "Pd", "Pd", "Pd", "Nb", "Pd", "Pd", "Nb", "C", "C", "C", "C", "C", "C", "C", "C", "C", "C", "C", "C", "C", "C", "C", "C", "C", "C", "C", "C", "C", "C", "C", "C", "C", "C", "C", "C", "C", "C", "C", "C", "C", "C", "C", "C", "C", "C", "C", "C", "C", "C", "C", "C", "C", "C", "C", "C", "C", "C", "C", "C", "C", "C", "C", "C", "C", "C", "C", "C", "C", "C", "C", "C", "C", "C", "C", "C", "C", "C", "C", "C", "C", "C", "C", "C", "C", "C", "C", "C", "C", "C", "C", "C", "C", "C", "C", "C", "C", "C", "C", "C", "C", "C", "C", "C", "C", "C", "C", "C", "C", "C", "C", "C", "C", "C", "C", "C", "C", "C", "C", "C", "C", "C", "C", "C", "C", "C", "C", "C", "C", "C", "C", "C", "C", "C", "C", "C", "C", "C", "C", "C", "C", "C", "C", "C", "C", "C", "C", "C", "C", "C", "C", "C", "Nb", "Pd", "Pd", "Nb", "Pd", "Pd", "Pd", "Pd", "Pd", "Pd", "Pd", "Pd", "Pd", "Pd", "Nb", "Nb", "Nb", "Nb", "Pd", "Pd", "Pd", "Pd", "Pd", "Pd", "Nb", "Nb", "Pd", "Pd", "Pd", "Pd", "Pd", "Pd"], "cartesian_positions_angstrom": [[0.624, 3.618, -11.196], [0.604, 8.911, -11.172], [0.625, 0.921, -11.164], [3.075, 4.906, -11.188], [3.136, 2.236, -11.156], [0.525, 6.283, -11.13], [3.128, 7.597, -11.146], [3.128, 10.248, -11.09], [4.83, 2.334, -9.004], [4.593, 4.949, -8.95], [4.845, 10.34, -8.911], [2.02, 8.802, -8.92], [2.107, 6.172, -8.874], [2.251, 3.567, -8.831], [4.517, 7.608, -8.589], [2.409, 0.913, -8.557], [2.541, 9.813, -6.904], [5.012, 6.267, -6.904], [3.761, 5.439, -6.897], [5.027, 2.5, -6.898], [1.252, 5.456, -6.892], [3.735, 1.735, -6.881], [0.014, 9.749, -6.881], [2.492, 2.575, -6.872], [3.805, 8.945, -6.879], [1.29, 8.999, -6.864], [1.268, 1.722, -6.849], [2.505, 6.244, -6.837], [5.023, 3.557, -5.75], [3.775, 4.434, -5.729], [1.245, 4.441, -5.734], [2.504, 3.581, -5.713], [1.27, 8.015, -5.685], [5.039, 7.169, -5.666], [2.524, 7.161, -5.652], [3.782, 8.015, -5.665], [5.034, 0.009, -5.656], [3.774, 0.854, -5.637], [2.528, 10.69, -5.617], [1.26, 0.85, -5.623], [1.251, 5.338, -4.424], [3.779, 5.342, -4.425], [2.508, 2.675, -4.414], [5.035, 6.232, -4.418], [5.032, 2.674, -4.417], [2.518, 6.228, -4.409], [3.772, 1.784, -4.405], [1.258, 8.909, -4.401], [1.252, 1.774, -4.395], [-0.004, 9.786, -4.402], [2.52, 9.782, -4.393], [3.778, 8.906, -4.395], [0.0, 7.121, -3.147], [3.777, 4.451, -3.147], [0.0, 0.0, -3.147], [3.777, 8.011, -3.147], [0.0, 3.561, -3.147], [3.777, 0.89, -3.147], [2.518, 7.121, -3.147], [1.259, 4.451, -3.147], [2.518, 0.0, -3.147], [1.259, 8.011, -3.147], [2.518, 3.561, -3.147], [1.259, 0.89, -3.147], [1.259, 8.902, -1.888], [0.0, 6.231, -1.888], [1.259, 1.78, -1.888], [0.0, 9.792, -1.888], [1.259, 5.341, -1.888], [0.0, 2.67, -1.888], [3.777, 8.902, -1.888], [2.518, 6.231, -1.888], [3.777, 1.78, -1.888], [2.518, 9.792, -1.888], [3.777, 5.341, -1.888], [2.518, 2.67, -1.888], [2.518, 0.0, -0.629], [1.259, 8.011, -0.629], [2.518, 3.561, -0.629], [1.259, 0.89, -0.629], [2.518, 7.121, -0.629], [1.259, 4.451, -0.629], [0.0, 0.0, -0.629], [3.777, 8.011, -0.629], [0.0, 3.561, -0.629], [3.777, 0.89, -0.629], [0.0, 7.121, -0.629], [3.777, 4.451, -0.629], [3.777, 1.78, 0.629], [2.518, 9.792, 0.629], [3.777, 5.341, 0.629], [2.518, 2.67, 0.629], [3.777, 8.902, 0.629], [2.518, 6.231, 0.629], [1.259, 1.78, 0.629], [0.0, 9.792, 0.629], [1.259, 5.341, 0.629], [0.0, 2.67, 0.629], [1.259, 8.902, 0.629], [0.0, 6.231, 0.629], [0.0, 3.561, 1.888], [3.777, 0.89, 1.888], [0.0, 7.121, 1.888], [3.777, 4.451, 1.888], [0.0, 0.0, 1.888], [3.777, 8.011, 1.888], [2.518, 3.561, 1.888], [1.259, 0.89, 1.888], [2.518, 7.121, 1.888], [1.259, 4.451, 1.888], [2.518, 0.0, 1.888], [1.259, 8.011, 1.888], [1.259, 5.341, 3.147], [0.0, 2.67, 3.147], [1.259, 8.902, 3.147], [0.0, 6.231, 3.147], [1.259, 1.78, 3.147], [0.0, 9.792, 3.147], [3.777, 5.341, 3.147], [2.518, 2.67, 3.147], [3.777, 8.902, 3.147], [2.518, 6.231, 3.147], [3.777, 1.78, 3.147], [2.518, 9.792, 3.147], [2.515, 7.13, 4.392], [3.77, 8.007, 4.391], [-0.004, 0.002, 4.398], [5.024, 7.129, 4.396], [1.255, 8.006, 4.387], [2.514, 0.01, 4.404], [3.776, 4.447, 4.419], [1.251, 0.884, 4.42], [1.252, 4.452, 4.415], [2.513, 3.56, 4.431], [3.779, 0.897, 4.414], [5.037, 3.554, 4.43], [5.029, 9.75, 5.613], [2.522, 9.757, 5.638], [3.767, 8.91, 5.61], [1.255, 8.913, 5.65], [2.511, 6.238, 5.659], [3.76, 5.384, 5.649], [1.253, 5.385, 5.673], [5.015, 6.232, 5.684], [3.788, 1.794, 5.723], [2.51, 2.647, 5.735], [0.011, 2.654, 5.73], [1.26, 1.771, 5.743], [3.764, 4.448, 6.822], [5.025, 10.626, 6.835], [4.996, 7.226, 6.857], [2.484, 7.174, 6.871], [3.799, 0.791, 6.879], [2.558, 10.637, 6.883], [1.237, 7.974, 6.879], [1.268, 0.718, 6.89], [5.025, 3.671, 6.875], [2.507, 3.645, 6.904], [1.265, 4.478, 6.905], [3.748, 8.043, 6.899], [3.907, 9.812, 8.551], [1.802, 5.828, 8.59], [4.085, 1.772, 8.841], [4.25, 4.379, 8.853], [4.299, 7.014, 8.906], [1.46, 8.558, 8.91], [1.772, 3.163, 8.949], [1.499, 0.554, 9.005], [3.203, 8.462, 11.077], [3.2, 5.81, 11.131], [0.776, 4.49, 11.116], [3.205, 0.448, 11.164], [3.272, 3.122, 11.193], [0.677, 9.819, 11.166], [0.688, 7.123, 11.149], [0.683, 1.827, 11.209], [2.238, 9.812, 13.37], [2.273, 4.477, 13.407], [2.29, 1.8, 13.448], [2.277, 7.155, 13.413], [4.809, 3.142, 13.447], [4.767, 8.474, 13.406], [4.782, 0.471, 13.445], [4.791, 5.807, 13.398], [3.824, 7.15, 15.684], [3.876, 1.798, 15.755], [3.82, 9.816, 15.684], [3.832, 4.479, 15.678], [1.34, 0.462, 15.707], [1.305, 5.817, 15.674], [1.306, 8.477, 15.694], [1.342, 3.144, 15.696]]}, "structure_relaxed_in_r2scan": {"lattice_angstrom": [[5.035, 0.0, 0.0], [0.0, 10.682, 0.0], [-0.037, 0.857, 29.014]], "species": ["Nb", "Nb", "Pd", "Pd", "Pd", "Pd", "Pd", "Pd", "Pd", "Pd", "Pd", "Pd", "Nb", "Pd", "Pd", "Nb", "C", "C", "C", "C", "C", "C", "C", "C", "C", "C", "C", "C", "C", "C", "C", "C", "C", "C", "C", "C", "C", "C", "C", "C", "C", "C", "C", "C", "C", "C", "C", "C", "C", "C", "C", "C", "C", "C", "C", "C", "C", "C", "C", "C", "C", "C", "C", "C", "C", "C", "C", "C", "C", "C", "C", "C", "C", "C", "C", "C", "C", "C", "C", "C", "C", "C", "C", "C", "C", "C", "C", "C", "C", "C", "C", "C", "C", "C", "C", "C", "C", "C", "C", "C", "C", "C", "C", "C", "C", "C", "C", "C", "C", "C", "C", "C", "C", "C", "C", "C", "C", "C", "C", "C", "C", "C", "C", "C", "C", "C", "C", "C", "C", "C", "C", "C", "C", "C", "C", "C", "C", "C", "C", "C", "C", "C", "C", "C", "C", "C", "C", "C", "C", "C", "C", "C", "C", "C", "C", "C", "C", "C", "C", "C", "Nb", "Pd", "Pd", "Nb", "Pd", "Pd", "Pd", "Pd", "Pd", "Pd", "Pd", "Pd", "Pd", "Pd", "Nb", "Nb", "Nb", "Nb", "Pd", "Pd", "Pd", "Pd", "Pd", "Pd", "Nb", "Nb", "Pd", "Pd", "Pd", "Pd", "Pd", "Pd"], "cartesian_positions_angstrom": [[0.562, 3.844, -11.092], [0.52, 9.195, -11.133], [0.492, 1.156, -11.106], [3.001, 5.179, -11.132], [3.015, 2.503, -11.07], [0.432, 6.535, -11.123], [3.017, 7.846, -11.123], [3.06, 10.516, -11.079], [4.703, 2.578, -8.942], [4.5, 5.231, -8.87], [4.731, 10.571, -8.805], [1.973, 9.144, -8.92], [2.071, 6.493, -8.909], [2.033, 3.9, -8.716], [4.453, 7.874, -8.673], [2.24, 1.176, -8.654], [2.528, 9.793, -6.864], [5.043, 6.196, -6.878], [3.787, 5.415, -6.847], [5.018, 2.553, -6.87], [1.276, 5.378, -6.877], [3.734, 1.786, -6.873], [0.004, 9.766, -6.859], [2.484, 2.62, -6.875], [3.797, 8.958, -6.859], [1.28, 8.998, -6.849], [1.248, 1.762, -6.826], [2.526, 6.214, -6.842], [5.029, 3.558, -5.709], [3.779, 4.425, -5.7], [1.257, 4.428, -5.692], [2.511, 3.571, -5.684], [1.267, 8.006, -5.688], [5.042, 7.153, -5.687], [2.52, 7.143, -5.664], [3.781, 8.007, -5.672], [5.031, 0.024, -5.654], [3.769, 0.876, -5.655], [2.52, 10.702, -5.642], [1.258, 0.874, -5.626], [1.257, 5.339, -4.413], [3.778, 5.344, -4.414], [2.516, 2.674, -4.407], [5.039, 6.23, -4.418], [5.034, 2.667, -4.41], [2.517, 6.236, -4.407], [3.774, 1.787, -4.401], [1.259, 8.909, -4.406], [1.258, 1.782, -4.389], [-0.002, 9.789, -4.403], [2.52, 9.787, -4.4], [3.779, 8.903, -4.4], [0.0, 7.121, -3.147], [3.777, 4.451, -3.147], [0.0, 0.0, -3.147], [3.777, 8.011, -3.147], [0.0, 3.561, -3.147], [3.777, 0.89, -3.147], [2.518, 7.121, -3.147], [1.259, 4.451, -3.147], [2.518, 0.0, -3.147], [1.259, 8.011, -3.147], [2.518, 3.561, -3.147], [1.259, 0.89, -3.147], [1.259, 8.902, -1.888], [0.0, 6.231, -1.888], [1.259, 1.78, -1.888], [0.0, 9.792, -1.888], [1.259, 5.341, -1.888], [0.0, 2.67, -1.888], [3.777, 8.902, -1.888], [2.518, 6.231, -1.888], [3.777, 1.78, -1.888], [2.518, 9.792, -1.888], [3.777, 5.341, -1.888], [2.518, 2.67, -1.888], [2.518, 0.0, -0.629], [1.259, 8.011, -0.629], [2.518, 3.561, -0.629], [1.259, 0.89, -0.629], [2.518, 7.121, -0.629], [1.259, 4.451, -0.629], [0.0, 0.0, -0.629], [3.777, 8.011, -0.629], [0.0, 3.561, -0.629], [3.777, 0.89, -0.629], [0.0, 7.121, -0.629], [3.777, 4.451, -0.629], [3.777, 1.78, 0.629], [2.518, 9.792, 0.629], [3.777, 5.341, 0.629], [2.518, 2.67, 0.629], [3.777, 8.902, 0.629], [2.518, 6.231, 0.629], [1.259, 1.78, 0.629], [0.0, 9.792, 0.629], [1.259, 5.341, 0.629], [0.0, 2.67, 0.629], [1.259, 8.902, 0.629], [0.0, 6.231, 0.629], [0.0, 3.561, 1.888], [3.777, 0.89, 1.888], [0.0, 7.121, 1.888], [3.777, 4.451, 1.888], [0.0, 0.0, 1.888], [3.777, 8.011, 1.888], [2.518, 3.561, 1.888], [1.259, 0.89, 1.888], [2.518, 7.121, 1.888], [1.259, 4.451, 1.888], [2.518, 0.0, 1.888], [1.259, 8.011, 1.888], [1.259, 5.341, 3.147], [0.0, 2.67, 3.147], [1.259, 8.902, 3.147], [0.0, 6.231, 3.147], [1.259, 1.78, 3.147], [0.0, 9.792, 3.147], [3.777, 5.341, 3.147], [2.518, 2.67, 3.147], [3.777, 8.902, 3.147], [2.518, 6.231, 3.147], [3.777, 1.78, 3.147], [2.518, 9.792, 3.147], [2.517, 7.123, 4.4], [3.775, 8.008, 4.4], [0.002, 0.003, 4.39], [5.035, 7.127, 4.406], [1.261, 8.009, 4.403], [2.518, 0.006, 4.402], [3.775, 4.454, 4.408], [1.261, 0.888, 4.412], [1.257, 4.45, 4.418], [2.516, 3.561, 4.416], [3.777, 0.893, 4.407], [5.038, 3.56, 4.413], [5.034, 9.776, 5.626], [2.526, 9.779, 5.657], [3.773, 8.921, 5.643], [1.264, 8.928, 5.653], [2.51, 6.225, 5.669], [3.773, 5.364, 5.663], [1.249, 5.37, 5.689], [5.026, 6.226, 5.689], [3.784, 1.79, 5.687], [2.515, 2.644, 5.704], [0.002, 2.649, 5.693], [1.264, 1.778, 5.712], [3.765, 4.435, 6.84], [5.049, 10.662, 6.828], [5.015, 7.219, 6.848], [2.498, 7.174, 6.857], [3.813, 0.837, 6.878], [2.562, 10.688, 6.876], [1.256, 7.986, 6.857], [1.278, 0.773, 6.874], [5.015, 3.598, 6.878], [2.504, 3.635, 6.851], [1.25, 4.418, 6.885], [3.766, 8.014, 6.866], [4.06, 10.063, 8.655], [1.842, 6.074, 8.669], [4.282, 2.104, 8.723], [4.243, 4.688, 8.902], [4.326, 7.344, 8.911], [1.566, 8.777, 8.803], [1.824, 3.431, 8.88], [1.605, 0.78, 8.949], [3.242, 8.71, 11.069], [3.283, 6.037, 11.107], [0.839, 4.726, 11.127], [3.297, 0.698, 11.081], [3.312, 3.37, 11.151], [0.783, 10.035, 11.112], [0.738, 7.385, 11.115], [0.723, 2.039, 11.109], [2.315, 10.046, 13.341], [2.351, 4.701, 13.388], [2.365, 2.022, 13.398], [2.351, 7.379, 13.378], [4.884, 3.37, 13.391], [4.85, 8.705, 13.347], [4.866, 0.703, 13.364], [4.861, 6.038, 13.37], [3.922, 7.369, 15.628], [3.953, 2.034, 15.672], [3.9, 10.044, 15.609], [3.92, 4.695, 15.646], [1.404, 0.69, 15.655], [1.4, 6.04, 15.637], [1.387, 8.708, 15.636], [1.418, 3.369, 15.664]]}}, {"contact_face": "(101)", "contact_strains_percent": [7.0, -3.7], "area_angstrom2": 35.9, "formula": "C97Nb8Pd22", "electron_barrier_eV": 4.37, "hole_barrier_eV": 0.92, "interface_energy_J_per_m2": 4.11, "k_mesh": [6, 4, 1], "largest_force_eV_per_angstrom": 0.291, "relaxation_settled": true, "thickest_mixed_layer_angstrom": 0.0, "contact_atoms": 30, "contact_atoms_over_3.6_angstrom_from_the_semiconductors": 17, "structure_from_the_learned_potential": {"lattice_angstrom": [[-5.035, 0.0, 0.0], [-2.518, -7.121, 0.0], [1.414, 1.245, 28.904]], "species": ["Pd", "Pd", "Pd", "Pd", "Nb", "Nb", "Pd", "Pd", "C", "C", "C", "C", "C", "C", "C", "C", "C", "C", "C", "C", "C", "C", "C", "C", "C", "C", "C", "C", "C", "C", "C", "C", "C", "C", "C", "C", "C", "C", "C", "C", "C", "C", "C", "C", "C", "C", "C", "C", "C", "C", "C", "C", "C", "C", "C", "C", "C", "C", "C", "C", "C", "C", "C", "C", "C", "C", "C", "C", "C", "C", "C", "C", "C", "C", "C", "C", "C", "C", "C", "C", "C", "C", "C", "C", "C", "C", "C", "C", "C", "C", "C", "C", "C", "C", "C", "C", "C", "C", "C", "C", "C", "C", "C", "C", "C", "Pd", "Pd", "Nb", "Nb", "Pd", "Pd", "Pd", "Pd", "Pd", "Pd", "Nb", "Nb", "Pd", "Pd", "Pd", "Pd", "Pd", "Pd", "Nb", "Nb", "Pd", "Pd"], "cartesian_positions_angstrom": [[-4.088, -3.419, -10.974], [-5.363, -7.145, -10.894], [-6.394, -4.623, -10.116], [-5.362, -0.986, -10.119], [-3.684, -5.314, -8.922], [-2.562, -2.323, -8.778], [-5.097, -3.075, -8.443], [-6.432, -6.748, -8.409], [-1.242, -1.72, -6.952], [-2.542, -4.467, -6.942], [-2.529, -0.935, -6.92], [-4.982, -0.892, -6.895], [-6.322, -5.316, -6.895], [-5.048, -4.507, -6.887], [-3.758, -1.776, -6.872], [-3.784, -5.321, -6.844], [-2.518, -3.545, -5.689], [-5.04, -7.102, -5.69], [-1.259, -2.663, -5.675], [-3.774, -6.25, -5.663], [-7.547, -7.115, -5.662], [-5.046, -3.551, -5.666], [-3.777, -2.693, -5.656], [-6.302, -6.226, -5.653], [-2.515, -0.889, -4.418], [-2.522, -4.451, -4.417], [-1.256, -1.779, -4.411], [-3.786, -5.342, -4.41], [-5.029, -0.898, -4.403], [-3.771, -1.788, -4.406], [-5.044, -4.446, -4.407], [-6.296, -5.334, -4.402], [-5.036, -3.561, -3.147], [-6.294, -6.231, -3.147], [-2.518, -3.561, -3.147], [-3.777, -6.231, -3.147], [-2.518, 0.0, -3.147], [-3.777, -2.67, -3.147], [0.0, 0.0, -3.147], [-1.259, -2.67, -3.147], [-3.777, -1.78, -1.888], [-5.036, -4.451, -1.888], [-1.259, -1.78, -1.888], [-2.518, -4.451, -1.888], [-3.777, -5.341, -1.888], [-2.518, -0.89, -1.888], [-6.294, -5.341, -1.888], [-5.036, -0.89, -1.888], [-2.518, 0.0, -0.629], [-3.777, -2.67, -0.629], [0.0, 0.0, -0.629], [-1.259, -2.67, -0.629], [-2.518, -3.561, -0.629], [-3.777, -6.231, -0.629], [-5.036, -3.561, -0.629], [-6.294, -6.231, -0.629], [-3.777, -5.341, 0.629], [-2.518, -0.89, 0.629], [-6.294, -5.341, 0.629], [-5.036, -0.89, 0.629], [-1.259, -1.78, 0.629], [-2.518, -4.451, 0.629], [-3.777, -1.78, 0.629], [-5.036, -4.451, 0.629], [-2.518, -3.561, 1.888], [-3.777, -6.231, 1.888], [-5.036, -3.561, 1.888], [-6.294, -6.231, 1.888], [0.0, 0.0, 1.888], [-1.259, -2.67, 1.888], [-2.518, 0.0, 1.888], [-3.777, -2.67, 1.888], [-1.259, -1.78, 3.147], [-2.518, -4.451, 3.147], [-3.777, -1.78, 3.147], [-5.036, -4.451, 3.147], [-6.294, -5.341, 3.147], [-5.036, -0.89, 3.147], [-3.777, -5.341, 3.147], [-2.518, -0.89, 3.147], [-6.3, -6.229, 4.398], [-1.26, -2.667, 4.402], [-5.038, -3.563, 4.405], [-5.037, -0.002, 4.399], [-3.781, -6.228, 4.407], [-5.044, -7.122, 4.419], [-2.521, -3.554, 4.414], [-3.781, -2.668, 4.419], [-5.047, -4.47, 5.652], [-6.3, -5.347, 5.648], [-1.272, -1.757, 5.663], [-3.776, -5.325, 5.664], [-5.043, -0.901, 5.665], [-2.524, -0.898, 5.69], [-2.518, -4.462, 5.671], [-3.788, -1.775, 5.694], [-3.762, -6.215, 6.863], [-1.271, -2.698, 6.867], [-2.523, -7.057, 6.87], [-5.086, -3.571, 6.881], [-6.293, -6.245, 6.882], [-2.522, -3.526, 6.905], [-5.019, -7.075, 6.943], [-3.808, -2.744, 6.948], [-2.343, -0.597, 8.344], [-6.088, -4.855, 8.412], [-5.265, -1.321, 8.462], [-2.676, -2.532, 8.913], [-3.8, -5.966, 9.037], [-6.158, -7.05, 10.074], [-4.912, -3.387, 10.194], [-2.278, -4.55, 10.956], [-0.988, -0.945, 11.051], [-4.759, -5.551, 11.859], [-3.404, -2.005, 11.884], [-7.112, -6.628, 12.712], [-5.85, -3.045, 12.734], [-3.202, -4.139, 13.588], [-1.966, -0.517, 13.632], [-5.634, -5.148, 14.483], [-4.367, -1.626, 14.477], [-2.997, -6.223, 15.37], [-1.774, -2.66, 15.335], [-2.901, -0.106, 16.248], [-4.127, -3.77, 16.253], [-6.557, -4.742, 17.108], [-5.269, -1.264, 17.065]]}, "structure_relaxed_in_r2scan": {"lattice_angstrom": [[-5.035, 0.0, 0.0], [-2.518, -7.121, 0.0], [1.407, 1.236, 28.811]], "species": ["Pd", "Pd", "Pd", "Pd", "Nb", "Nb", "Pd", "Pd", "C", "C", "C", "C", "C", "C", "C", "C", "C", "C", "C", "C", "C", "C", "C", "C", "C", "C", "C", "C", "C", "C", "C", "C", "C", "C", "C", "C", "C", "C", "C", "C", "C", "C", "C", "C", "C", "C", "C", "C", "C", "C", "C", "C", "C", "C", "C", "C", "C", "C", "C", "C", "C", "C", "C", "C", "C", "C", "C", "C", "C", "C", "C", "C", "C", "C", "C", "C", "C", "C", "C", "C", "C", "C", "C", "C", "C", "C", "C", "C", "C", "C", "C", "C", "C", "C", "C", "C", "C", "C", "C", "C", "C", "C", "C", "C", "C", "Pd", "Pd", "Nb", "Nb", "Pd", "Pd", "Pd", "Pd", "Pd", "Pd", "Nb", "Nb", "Pd", "Pd", "Pd", "Pd", "Pd", "Pd", "Nb", "Nb", "Pd", "Pd"], "cartesian_positions_angstrom": [[-4.032, -3.407, -10.925], [-5.328, -7.133, -10.877], [-6.367, -4.588, -10.037], [-5.337, -0.951, -10.046], [-3.734, -5.427, -8.94], [-2.452, -2.261, -8.823], [-4.957, -3.044, -8.416], [-6.333, -6.726, -8.41], [-1.238, -1.729, -6.932], [-2.522, -4.489, -6.928], [-2.535, -0.928, -6.928], [-5.002, -0.897, -6.889], [-6.299, -5.312, -6.878], [-5.034, -4.503, -6.873], [-3.785, -1.779, -6.87], [-3.768, -5.32, -6.847], [-2.52, -3.549, -5.696], [-5.036, -7.124, -5.679], [-1.26, -2.673, -5.682], [-3.773, -6.259, -5.67], [-7.546, -7.119, -5.667], [-5.04, -3.557, -5.661], [-3.779, -2.696, -5.659], [-6.294, -6.24, -5.659], [-2.522, -0.896, -4.406], [-2.518, -4.456, -4.414], [-1.267, -1.783, -4.415], [-3.779, -5.348, -4.409], [-5.041, -0.899, -4.402], [-3.779, -1.785, -4.406], [-5.04, -4.457, -4.4], [-6.296, -5.343, -4.402], [-5.036, -3.561, -3.147], [-6.294, -6.231, -3.147], [-2.518, -3.561, -3.147], [-3.777, -6.231, -3.147], [-2.518, 0.0, -3.147], [-3.777, -2.67, -3.147], [0.0, 0.0, -3.147], [-1.259, -2.67, -3.147], [-3.777, -1.78, -1.888], [-5.036, -4.451, -1.888], [-1.259, -1.78, -1.888], [-2.518, -4.451, -1.888], [-3.777, -5.341, -1.888], [-2.518, -0.89, -1.888], [-6.294, -5.341, -1.888], [-5.036, -0.89, -1.888], [-2.518, 0.0, -0.629], [-3.777, -2.67, -0.629], [0.0, 0.0, -0.629], [-1.259, -2.67, -0.629], [-2.518, -3.561, -0.629], [-3.777, -6.231, -0.629], [-5.036, -3.561, -0.629], [-6.294, -6.231, -0.629], [-3.777, -5.341, 0.629], [-2.518, -0.89, 0.629], [-6.294, -5.341, 0.629], [-5.036, -0.89, 0.629], [-1.259, -1.78, 0.629], [-2.518, -4.451, 0.629], [-3.777, -1.78, 0.629], [-5.036, -4.451, 0.629], [-2.518, -3.561, 1.888], [-3.777, -6.231, 1.888], [-5.036, -3.561, 1.888], [-6.294, -6.231, 1.888], [0.0, 0.0, 1.888], [-1.259, -2.67, 1.888], [-2.518, 0.0, 1.888], [-3.777, -2.67, 1.888], [-1.259, -1.78, 3.147], [-2.518, -4.451, 3.147], [-3.777, -1.78, 3.147], [-5.036, -4.451, 3.147], [-6.294, -5.341, 3.147], [-5.036, -0.89, 3.147], [-3.777, -5.341, 3.147], [-2.518, -0.89, 3.147], [-6.288, -6.236, 4.398], [-1.252, -2.666, 4.409], [-5.028, -3.556, 4.402], [-5.03, 0.004, 4.402], [-3.774, -6.23, 4.404], [-5.032, -7.124, 4.409], [-2.514, -3.553, 4.409], [-3.772, -2.668, 4.417], [-5.036, -4.46, 5.656], [-6.288, -5.338, 5.646], [-1.257, -1.758, 5.678], [-3.773, -5.32, 5.66], [-5.03, -0.896, 5.673], [-2.521, -0.898, 5.682], [-2.51, -4.465, 5.665], [-3.777, -1.781, 5.702], [-3.772, -6.218, 6.867], [-1.238, -2.706, 6.873], [-2.523, -7.052, 6.877], [-5.051, -3.569, 6.884], [-6.289, -6.243, 6.872], [-2.489, -3.545, 6.894], [-5.025, -7.078, 6.921], [-3.78, -2.749, 6.936], [-2.349, -0.529, 8.334], [-6.16, -4.835, 8.417], [-5.262, -1.306, 8.486], [-2.666, -2.47, 8.894], [-3.72, -5.919, 9.053], [-6.141, -7.0, 10.035], [-4.853, -3.425, 10.164], [-2.239, -4.514, 10.961], [-0.945, -0.927, 11.06], [-4.73, -5.553, 11.825], [-3.381, -1.972, 11.832], [-7.062, -6.618, 12.728], [-5.832, -3.03, 12.708], [-3.153, -4.134, 13.556], [-1.923, -0.507, 13.605], [-5.573, -5.12, 14.46], [-4.327, -1.627, 14.444], [-2.938, -6.223, 15.344], [-1.728, -2.642, 15.303], [-2.867, -0.108, 16.196], [-4.049, -3.746, 16.228], [-6.492, -4.729, 17.084], [-5.219, -1.264, 17.051]]}}, {"contact_face": "(101)", "contact_strains_percent": [5.4, -2.3], "area_angstrom2": 53.8, "formula": "C156Nb12Pd31", "electron_barrier_eV": 4.38, "hole_barrier_eV": 0.91, "interface_energy_J_per_m2": 4.43, "k_mesh": [4, 4, 1], "largest_force_eV_per_angstrom": 0.267, "relaxation_settled": true, "thickest_mixed_layer_angstrom": 0.0, "contact_atoms": 43, "contact_atoms_over_3.6_angstrom_from_the_semiconductors": 27, "structure_from_the_learned_potential": {"lattice_angstrom": [[2.518, 7.121, 0.0], [-7.553, 0.0, 0.0], [4.159, 1.826, 29.632]], "species": ["Pd", "Pd", "Pd", "Pd", "Pd", "Pd", "Nb", "Nb", "Nb", "Pd", "Pd", "C", "C", "C", "C", "C", "C", "C", "C", "C", "C", "C", "C", "C", "C", "C", "C", "C", "C", "C", "C", "C", "C", "C", "C", "C", "C", "C", "C", "C", "C", "C", "C", "C", "C", "C", "C", "C", "C", "C", "C", "C", "C", "C", "C", "C", "C", "C", "C", "C", "C", "C", "C", "C", "C", "C", "C", "C", "C", "C", "C", "C", "C", "C", "C", "C", "C", "C", "C", "C", "C", "C", "C", "C", "C", "C", "C", "C", "C", "C", "C", "C", "C", "C", "C", "C", "C", "C", "C", "C", "C", "C", "C", "C", "C", "C", "C", "C", "C", "C", "C", "C", "C", "C", "C", "C", "C", "C", "C", "C", "C", "C", "C", "C", "C", "C", "C", "C", "C", "C", "C", "C", "C", "C", "C", "C", "C", "C", "C", "C", "C", "C", "C", "C", "C", "C", "C", "C", "C", "C", "C", "C", "C", "C", "C", "C", "C", "C", "C", "C", "C", "C", "C", "C", "C", "C", "C", "Pd", "Pd", "Nb", "Nb", "Nb", "Pd", "Pd", "Pd", "Pd", "Pd", "Pd", "Pd", "Pd", "Pd", "Nb", "Nb", "Nb", "Pd", "Pd", "Pd", "Pd", "Pd", "Pd", "Pd", "Pd", "Pd", "Nb", "Nb", "Nb", "Pd", "Pd", "Pd"], "cartesian_positions_angstrom": [[1.606, 5.848, -12.167], [-5.08, 1.142, -12.061], [-1.823, 3.51, -11.891], [-4.391, 3.831, -11.193], [-0.18, 1.197, -11.149], [-1.104, 6.17, -11.112], [-0.034, 3.888, -10.071], [-3.635, 6.214, -9.902], [-2.591, 1.731, -9.867], [-5.609, 2.132, -9.694], [1.153, 6.147, -9.647], [-3.781, 4.437, -8.283], [-2.514, 3.538, -8.255], [-3.768, 0.832, -8.195], [-5.064, 3.599, -8.197], [-1.244, 4.365, -8.187], [-2.522, 7.107, -8.179], [-0.009, 0.064, -8.174], [-6.272, 0.848, -8.147], [1.24, 4.438, -8.137], [-1.279, 0.936, -8.135], [-2.485, 0.066, -8.113], [-0.004, 3.582, -8.055], [-1.272, 5.341, -6.965], [-3.772, 5.328, -6.955], [-5.039, 2.669, -6.939], [-3.783, 1.784, -6.94], [-2.526, 2.663, -6.931], [-2.519, 6.212, -6.934], [-5.029, 6.227, -6.932], [-0.01, 6.209, -6.93], [-6.29, 1.781, -6.915], [1.258, 5.366, -6.913], [-1.258, 1.806, -6.901], [0.009, 2.644, -6.894], [-3.786, 4.453, -5.673], [-1.254, 4.443, -5.677], [-2.528, 3.572, -5.682], [-3.773, 0.889, -5.669], [-2.511, 7.117, -5.666], [-5.035, 3.566, -5.67], [-6.291, 0.878, -5.661], [1.26, 4.457, -5.658], [-1.268, 0.894, -5.652], [-2.522, -0.006, -5.662], [-5.04, 7.125, -5.669], [0.008, 3.557, -5.649], [-3.78, 5.346, -4.407], [-3.781, 1.782, -4.409], [-2.525, 2.676, -4.414], [-2.518, 6.228, -4.408], [-1.263, 5.339, -4.413], [-0.004, 6.225, -4.403], [1.262, 5.345, -4.401], [-6.291, 1.778, -4.406], [-5.036, 2.672, -4.41], [-1.266, 1.785, -4.398], [-5.035, 6.236, -4.408], [-0.0, 2.667, -4.397], [-2.518, 0.0, -3.147], [-1.259, 4.451, -3.147], [-2.518, 3.561, -3.147], [-3.777, 0.89, -3.147], [-7.553, 0.0, -3.147], [1.259, 4.451, -3.147], [0.0, 3.561, -3.147], [-1.259, 0.89, -3.147], [-5.036, 0.0, -3.147], [-3.777, 4.451, -3.147], [-5.036, 3.561, -3.147], [-6.294, 0.89, -3.147], [-1.259, 1.78, -1.888], [0.0, 6.231, -1.888], [-1.259, 5.341, -1.888], [-2.518, 2.67, -1.888], [-6.294, 1.78, -1.888], [-5.036, 6.231, -1.888], [1.259, 5.341, -1.888], [0.0, 2.67, -1.888], [-3.777, 1.78, -1.888], [-2.518, 6.231, -1.888], [-3.777, 5.341, -1.888], [-5.036, 2.67, -1.888], [0.0, 3.561, -0.629], [-1.259, 0.89, -0.629], [-2.518, 0.0, -0.629], [-1.259, 4.451, -0.629], [-5.036, 3.561, -0.629], [-6.294, 0.89, -0.629], [0.0, 0.0, -0.629], [1.259, 4.451, -0.629], [-2.518, 3.561, -0.629], [-3.777, 0.89, -0.629], [-5.036, 0.0, -0.629], [-3.777, 4.451, -0.629], [1.259, 5.341, 0.629], [0.0, 2.67, 0.629], [-1.259, 1.78, 0.629], [0.0, 6.231, 0.629], [-3.777, 5.341, 0.629], [-5.036, 2.67, 0.629], [-6.294, 1.78, 0.629], [-5.036, 6.231, 0.629], [-1.259, 5.341, 0.629], [-2.518, 2.67, 0.629], [-3.777, 1.78, 0.629], [-2.518, 6.231, 0.629], [-7.553, 0.0, 1.888], [1.259, 4.451, 1.888], [0.0, 3.561, 1.888], [-1.259, 0.89, 1.888], [-5.036, 0.0, 1.888], [-3.777, 4.451, 1.888], [-5.036, 3.561, 1.888], [-6.294, 0.89, 1.888], [-2.518, 0.0, 1.888], [-1.259, 4.451, 1.888], [-2.518, 3.561, 1.888], [-3.777, 0.89, 1.888], [-6.294, 1.78, 3.147], [-5.036, 6.231, 3.147], [1.259, 5.341, 3.147], [0.0, 2.67, 3.147], [-3.777, 1.78, 3.147], [-2.518, 6.231, 3.147], [-3.777, 5.341, 3.147], [-5.036, 2.67, 3.147], [-1.259, 1.78, 3.147], [0.0, 6.231, 3.147], [-1.259, 5.341, 3.147], [-2.518, 2.67, 3.147], [-3.783, 0.89, 4.392], [-3.778, 4.449, 4.404], [-5.04, -0.001, 4.404], [-6.3, 0.889, 4.412], [-2.518, 3.556, 4.404], [-0.006, 3.564, 4.405], [1.249, 4.459, 4.409], [-5.045, 3.575, 4.4], [-1.264, 4.451, 4.405], [-1.265, 0.883, 4.415], [-0.004, 0.005, 4.414], [-0.009, 7.117, 4.42], [-3.786, 1.803, 5.64], [-2.518, 2.642, 5.649], [-2.527, 6.21, 5.659], [-3.786, 5.34, 5.675], [-5.039, 2.672, 5.657], [0.009, 2.668, 5.682], [-1.263, 5.36, 5.677], [-1.25, 1.783, 5.675], [-6.287, 1.783, 5.687], [1.261, 5.364, 5.679], [-5.037, 6.245, 5.694], [0.005, 6.221, 5.712], [-3.77, 0.863, 6.804], [-1.29, 4.381, 6.861], [-2.497, 3.512, 6.883], [-5.017, 0.013, 6.89], [-5.061, 3.603, 6.894], [-3.767, 4.382, 6.92], [1.259, 4.465, 6.921], [-2.532, 0.078, 6.932], [-0.01, 3.617, 6.939], [-6.27, 0.849, 6.942], [-1.267, 0.911, 7.0], [-7.554, 0.011, 7.025], [-2.421, 5.422, 8.397], [-5.718, 2.31, 8.443], [-1.188, 2.715, 8.606], [-5.179, 5.366, 8.637], [-3.73, 0.549, 8.819], [-0.16, 5.383, 9.863], [-3.595, 3.239, 9.9], [-6.941, 0.61, 9.94], [-1.954, 0.926, 10.649], [-6.252, 3.29, 10.809], [-2.865, 5.709, 10.917], [-4.672, 1.204, 11.588], [-1.365, 3.509, 11.546], [1.971, 5.885, 11.589], [-0.696, 6.163, 12.391], [0.185, 1.43, 12.453], [-4.08, 3.802, 12.489], [-2.551, 1.688, 13.294], [0.768, 4.085, 13.36], [-3.439, 6.48, 13.409], [-5.253, 1.951, 14.218], [-1.917, 4.31, 14.164], [1.451, 6.69, 14.189], [-1.21, 6.905, 14.973], [-0.381, 2.179, 15.022], [-4.618, 4.576, 15.092], [0.195, 4.829, 15.925], [-6.473, 0.099, 15.991], [-3.091, 2.457, 15.892], [-1.587, 0.376, 16.789], [-5.805, 2.755, 16.841], [-2.493, 5.058, 16.793]]}, "structure_relaxed_in_r2scan": {"lattice_angstrom": [[2.518, 7.121, 0.0], [-7.553, 0.0, 0.0], [4.144, 1.889, 29.554]], "species": ["Pd", "Pd", "Pd", "Pd", "Pd", "Pd", "Nb", "Nb", "Nb", "Pd", "Pd", "C", "C", "C", "C", "C", "C", "C", "C", "C", "C", "C", "C", "C", "C", "C", "C", "C", "C", "C", "C", "C", "C", "C", "C", "C", "C", "C", "C", "C", "C", "C", "C", "C", "C", "C", "C", "C", "C", "C", "C", "C", "C", "C", "C", "C", "C", "C", "C", "C", "C", "C", "C", "C", "C", "C", "C", "C", "C", "C", "C", "C", "C", "C", "C", "C", "C", "C", "C", "C", "C", "C", "C", "C", "C", "C", "C", "C", "C", "C", "C", "C", "C", "C", "C", "C", "C", "C", "C", "C", "C", "C", "C", "C", "C", "C", "C", "C", "C", "C", "C", "C", "C", "C", "C", "C", "C", "C", "C", "C", "C", "C", "C", "C", "C", "C", "C", "C", "C", "C", "C", "C", "C", "C", "C", "C", "C", "C", "C", "C", "C", "C", "C", "C", "C", "C", "C", "C", "C", "C", "C", "C", "C", "C", "C", "C", "C", "C", "C", "C", "C", "C", "C", "C", "C", "C", "C", "Pd", "Pd", "Nb", "Nb", "Nb", "Pd", "Pd", "Pd", "Pd", "Pd", "Pd", "Pd", "Pd", "Pd", "Nb", "Nb", "Nb", "Pd", "Pd", "Pd", "Pd", "Pd", "Pd", "Pd", "Pd", "Pd", "Nb", "Nb", "Nb", "Pd", "Pd", "Pd"], "cartesian_positions_angstrom": [[1.604, 5.841, -12.187], [-5.097, 1.102, -12.042], [-1.779, 3.442, -11.916], [-4.341, 3.855, -11.106], [-0.218, 1.165, -11.107], [-1.098, 6.135, -11.085], [-0.031, 3.891, -10.05], [-3.587, 6.232, -9.943], [-2.655, 1.71, -9.884], [-5.646, 2.149, -9.693], [1.196, 6.116, -9.652], [-3.775, 4.446, -8.262], [-2.515, 3.542, -8.248], [-3.783, 0.834, -8.186], [-5.059, 3.601, -8.188], [-1.256, 4.37, -8.148], [-2.529, 7.111, -8.171], [-0.018, 0.054, -8.162], [-6.286, 0.848, -8.154], [1.251, 4.442, -8.119], [-1.279, 0.922, -8.142], [-2.488, 0.06, -8.112], [-0.009, 3.588, -8.052], [-1.274, 5.345, -6.965], [-3.781, 5.333, -6.952], [-5.042, 2.671, -6.942], [-3.784, 1.786, -6.94], [-2.526, 2.667, -6.943], [-2.53, 6.214, -6.937], [-5.038, 6.232, -6.929], [-0.01, 6.213, -6.93], [-6.294, 1.786, -6.921], [1.255, 5.362, -6.914], [-1.266, 1.806, -6.912], [0.005, 2.651, -6.899], [-3.784, 4.452, -5.677], [-1.263, 4.45, -5.671], [-2.526, 3.568, -5.684], [-3.78, 0.886, -5.672], [-2.523, 7.121, -5.67], [-5.038, 3.562, -5.668], [-6.296, 0.889, -5.662], [1.258, 4.454, -5.654], [-1.264, 0.895, -5.657], [-2.521, 0.004, -5.668], [-5.037, 7.128, -5.664], [0.0, 3.562, -5.649], [-3.78, 5.342, -4.409], [-3.783, 1.782, -4.409], [-2.525, 2.675, -4.414], [-2.523, 6.235, -4.41], [-1.266, 5.345, -4.408], [-0.004, 6.231, -4.409], [1.26, 5.346, -4.402], [-6.296, 1.781, -4.401], [-5.04, 2.671, -4.407], [-1.267, 1.786, -4.402], [-5.036, 6.235, -4.406], [-0.004, 2.67, -4.399], [-2.518, 0.0, -3.147], [-1.259, 4.451, -3.147], [-2.518, 3.561, -3.147], [-3.777, 0.89, -3.147], [-7.553, 0.0, -3.147], [1.259, 4.451, -3.147], [0.0, 3.561, -3.147], [-1.259, 0.89, -3.147], [-5.036, 0.0, -3.147], [-3.777, 4.451, -3.147], [-5.036, 3.561, -3.147], [-6.294, 0.89, -3.147], [-1.259, 1.78, -1.888], [0.0, 6.231, -1.888], [-1.259, 5.341, -1.888], [-2.518, 2.67, -1.888], [-6.294, 1.78, -1.888], [-5.036, 6.231, -1.888], [1.259, 5.341, -1.888], [0.0, 2.67, -1.888], [-3.777, 1.78, -1.888], [-2.518, 6.231, -1.888], [-3.777, 5.341, -1.888], [-5.036, 2.67, -1.888], [0.0, 3.561, -0.629], [-1.259, 0.89, -0.629], [-2.518, 0.0, -0.629], [-1.259, 4.451, -0.629], [-5.036, 3.561, -0.629], [-6.294, 0.89, -0.629], [0.0, 0.0, -0.629], [1.259, 4.451, -0.629], [-2.518, 3.561, -0.629], [-3.777, 0.89, -0.629], [-5.036, 0.0, -0.629], [-3.777, 4.451, -0.629], [1.259, 5.341, 0.629], [0.0, 2.67, 0.629], [-1.259, 1.78, 0.629], [0.0, 6.231, 0.629], [-3.777, 5.341, 0.629], [-5.036, 2.67, 0.629], [-6.294, 1.78, 0.629], [-5.036, 6.231, 0.629], [-1.259, 5.341, 0.629], [-2.518, 2.67, 0.629], [-3.777, 1.78, 0.629], [-2.518, 6.231, 0.629], [-7.553, 0.0, 1.888], [1.259, 4.451, 1.888], [0.0, 3.561, 1.888], [-1.259, 0.89, 1.888], [-5.036, 0.0, 1.888], [-3.777, 4.451, 1.888], [-5.036, 3.561, 1.888], [-6.294, 0.89, 1.888], [-2.518, 0.0, 1.888], [-1.259, 4.451, 1.888], [-2.518, 3.561, 1.888], [-3.777, 0.89, 1.888], [-6.294, 1.78, 3.147], [-5.036, 6.231, 3.147], [1.259, 5.341, 3.147], [0.0, 2.67, 3.147], [-3.777, 1.78, 3.147], [-2.518, 6.231, 3.147], [-3.777, 5.341, 3.147], [-5.036, 2.67, 3.147], [-1.259, 1.78, 3.147], [0.0, 6.231, 3.147], [-1.259, 5.341, 3.147], [-2.518, 2.67, 3.147], [-3.781, 0.887, 4.391], [-3.782, 4.447, 4.405], [-5.04, -0.001, 4.398], [-6.299, 0.887, 4.406], [-2.517, 3.559, 4.403], [-0.001, 3.563, 4.41], [1.255, 4.457, 4.409], [-5.042, 3.567, 4.403], [-1.257, 4.448, 4.408], [-1.259, 0.88, 4.417], [-0.001, -0.002, 4.418], [-0.003, 7.12, 4.418], [-3.786, 1.795, 5.641], [-2.513, 2.638, 5.652], [-2.522, 6.208, 5.654], [-3.781, 5.336, 5.674], [-5.039, 2.665, 5.657], [0.007, 2.668, 5.681], [-1.26, 5.355, 5.673], [-1.248, 1.782, 5.677], [-6.292, 1.778, 5.682], [1.268, 5.36, 5.678], [-5.033, 6.239, 5.693], [0.005, 6.218, 5.704], [-3.77, 0.856, 6.79], [-1.289, 4.388, 6.854], [-2.497, 3.525, 6.881], [-5.029, 0.003, 6.86], [-5.044, 3.599, 6.895], [-3.759, 4.392, 6.907], [1.271, 4.459, 6.909], [-2.521, 0.073, 6.885], [0.008, 3.616, 6.929], [-6.271, 0.846, 6.929], [-1.263, 0.905, 6.984], [-7.556, 0.001, 7.004], [-2.45, 5.456, 8.395], [-5.674, 2.292, 8.434], [-1.118, 2.737, 8.623], [-5.222, 5.33, 8.681], [-3.724, 0.553, 8.786], [-0.152, 5.42, 9.826], [-3.547, 3.275, 9.847], [-6.97, 0.581, 9.847], [-1.982, 0.993, 10.656], [-6.22, 3.333, 10.785], [-2.849, 5.716, 10.931], [-4.677, 1.235, 11.526], [-1.317, 3.528, 11.502], [1.953, 5.933, 11.548], [-0.703, 6.226, 12.379], [0.174, 1.458, 12.391], [-4.092, 3.831, 12.428], [-2.551, 1.742, 13.262], [0.768, 4.119, 13.33], [-3.469, 6.51, 13.377], [-5.257, 1.958, 14.164], [-1.916, 4.363, 14.133], [1.449, 6.721, 14.148], [-1.186, 6.932, 14.92], [-0.388, 2.203, 14.967], [-4.621, 4.579, 15.033], [0.208, 4.864, 15.905], [-6.47, 0.096, 15.916], [-3.08, 2.491, 15.867], [-1.573, 0.39, 16.746], [-5.858, 2.795, 16.794], [-2.494, 5.089, 16.771]]}}], "notes_on_the_results": {"notes": ["the relaxation of cell 2 stopped before it had settled, so those values aren't a fully relaxed interface's", "the chemical potentials given are in the middle of the range that the two crystals allow; the search could add or remove atoms at those, as if from a reservoir, and the interface energy includes what that gained; had the two crystals been their only source, with pure elements left over, the same cells would give about 4.3 J/m², or less if those elements reacted in turn"]}, "run_times": ["structure search with the learned potential PET-MAD, 6 runs (127 to 216 atoms): 667 to 1,383 s each on 16 vCPUs (AMD EPYC).", "r²SCAN relaxation in our DFT code, 4 runs (127 to 199 atoms): 211 to 836 s each on 16 vCPUs (AMD EPYC, Intel Xeon).", "r²SCAN single point in our DFT code (189 atoms): 581 s on 16 vCPUs (AMD EPYC).", "r²SCAN single point in our DFT code, 3 runs (127 to 199 atoms): 69 to 384 s each on 16 vCPUs (AMD EPYC, Intel Xeon)."]}